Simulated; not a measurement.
{"formula": "Sr7CaIr2O12", "space_group": "R32", "property": "Mössbauer parameters", "of": {"nucleus": "193Ir"}, "method": {"name": "r²SCAN", "program": "dft", "known_error": "These runs use the DFT code's usual PAW data, as the ground state did."}, "notes": ["The hyperfine field rests on the calculated magnetic order, leaves out its orbital and dipolar parts, which can be as large, and isn't given as a value. It has hardly been tested at this nucleus, and may be several times off.", "Spin–orbit coupling is left out, which can move the gradients at and beside Ir. In our tests it moved some heavy elements' by next to nothing, and Bi's in Bi₂Se₃ by over half.", "The gradients are those of the magnetic state, whose order, uneven filling of the orbitals or slight distortion can give a site a gradient or an asymmetry that the structure's symmetry forbids.", "The gradient at Ir depends on how its open d shell is filled, which spin–orbit coupling, left out here, can change. In our tests on four salts of Fe with nearly degenerate d orbitals, the splittings were mostly 1.6 to 3 times too large.", "The remaining notes are on the crystal's structure and ground state.", "The magnetic orders were compared without spin–orbit coupling, which is strong on Ir, and can change which is lowest.", "r²SCAN can choose the wrong magnetic order, or give one to a crystal that really has none."], "caution": "The crystal's structure or ground state is in some doubt; see the notes after the results.", "values": {"sites": {"Ir": {"isomer_shift_mm_per_s": -0.89, "quadrupole_splitting_mm_per_s": -4.61, "Vzz_1e21_V_per_m2": -28.7, "asymmetry": 0.5, "Vzz_axis": "at 78° to its shortest bond (to O)", "contact_hyperfine_field_T": null}}}, "structure": {"cell": {"a": 9.754, "c": 11.656}, "sites": [["Sr", "3a", 0, 0, 0], ["Sr", "9d", 0.3655, 0, 0], ["Sr", "9e", 0.6366, 0, 0.5], ["Ca", "3b", 0, 0, 0.5], ["Ir", "6c", 0, 0, 0.2536], ["O", "18f", 0.0251, 0.8442, 0.6434], ["O", "18f", 0.0255, 0.1833, 0.152]], "relaxed_in": "r²SCAN", "starting_structure": "a calculated one from the Materials Project"}, "ground_state": {"method": "r²SCAN", "program": "dft", "energy_above_hull_meV_per_atom": 2, "magnetic_order": "ferromagnetic"}, "notes_on_the_results": {"notes": ["The parameters are for atoms at rest. Velocities are for the γ ray of 73 keV. The splitting has the sign of eQVzz, for the ground level's tabulated quadrupole moment Q of +751 mb (Stone, IAEA, INDC(NDS)-0833, 2021).", "At Ir the calculation gives a contact hyperfine field of −30.2 T, counted as positive along the crystal's net spin moment.", "By Löwdin's projections in the DFT code, Ir's d orbitals hold 7.07 electrons, and dxy + dx²−y² − (dxz + dyz)/2 − dz² is −0.46, with z along the axis of Vzz. These counts move charge from anions to cations, so they compare only between sites with like neighbours, and to about 0.03 electron. A positive imbalance makes Vzz more positive, but uneven p orbitals, which aren't counted, often outweigh it.", "The isomer shift is against Ir metal, from the density at the nucleus by a straight line that is fitted to the measured shifts of 7 sites. So few sites make the known error itself unsure, and five of them are complex ions, which we calculated in salts of our own choice.", "The remaining notes are on the crystal's structure and ground state.", "A distortion to a lower symmetry strains the crystal by up to 0.8% and shifts atoms by up to 0.04 Å, which is averaged out in the structure that is given.", "Without a U, the gap in r²SCAN of a compound with moments on an open d shell can be several times too narrow.", "We don't give the band gap with spin–orbit coupling, which is in doubt."]}, "run_times": {"this_property": ["r²SCAN single point with electric field gradients (22 atoms, 128 k-points, spin-polarised): 8.4 min on 4 vCPUs (Intel Xeon).", "r²SCAN single point (22 atoms, 128 k-points, spin-polarised): 83 s on 16 vCPUs (AMD EPYC).", "Together these used 56 vCPU-minutes."]}}